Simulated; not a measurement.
{"material": "C2/c Pd₅B₂(11-1) on Fm-3m ZrN(100)", "family": "joints between two conductors", "design": {"substrate": "ZrN", "film": "Pd5B2", "fit": 1}, "method": "One abrupt interface between two stoichiometric slabs in vacuum, at 0 K, with the film strained to the substrate. Indices are on the axes of each space group's standard setting. Each crystal was relaxed beforehand in r²SCAN+rVV10 in VASP. The learned potential PET-MAD ranked its faces and endings, and with D3 chose the arrangement, and but for magnetic metals and some other magnets set the film's thinning and inner displacements and each slab's far face, which DFT holds as they are. r²SCAN+rVV10 in our DFT code (PAW, 480 eV, dipole correction) relaxed up to 6 Å on each side of the interface, and the same atoms of each slab alone, for up to three pairs of endings. The values are those of the pair with the highest work of separation less the cost of its two cuts, which is the potential's less what the bare slabs gain in DFT.", "check_against_measurements": {"summary": "The works were compared with published values for 30 pairs. The 6 pairs of solid elements, whose values rest on estimated surface energies, were 0.27 J/m² off (root mean square), but the 24 of a metal on a carbide, nitride or boride, mostly measured as liquid drops and then raised by 28% (the median by which the solid metals' calculated surface energies exceed their liquids' measured surface tensions), were 1.3 J/m² too high on average, and their differences hardly beat predicting none (1.15 against 1.26 J/m²). The work functions of 41 faces, nearly all of elements, were 0.31 eV off, and 0.11 eV too low on average. Works between other compounds, and the distance, are unchecked. About a fifth of the library was added after this comparison: most of its magnets, ordered alloys and semimetals, every crystal of over 24 atoms, and those with Pr, Nd or a noble gas.", "properties": {"work of separation": {"bar": "missed, with an error in a change of 1.18 J/m², against a bar of 0.45 and 1.44 for predicting no change", "least_change_taken_as_resolved": "1.45 J/m²"}, "contact potential": {"bar": "missed, with an error in a change of 0.41 eV, against a bar of 0.30 and 0.82 for predicting no change", "least_change_taken_as_resolved": "0.45 eV"}}}, "warnings": ["Nothing tests how far the two crystals would react in time, or whether this interface could be grown. Other faces, endings or oxygen contents can give very different values."], "substrate": {"formula": "ZrN", "space_group": "Fm-3m", "lattice_lengths_A": [4.58, 4.58, 4.58], "face": "(100)", "cells_in_the_ending": 1, "outer_planes_before_relaxing": "ZrN, ZrN at 2.3 Å", "on_the_relaxed_bare_face": "each element's outermost atom lies at a depth of 0.0 Å for N and 0.2 Å for Zr", "bare_work_function_eV": 2.16}, "film": {"formula": "Pd5B2", "space_group": "C2/c", "lattice_lengths_A": [12.818, 4.963, 5.477], "face": "(11-1)", "cells_in_the_ending": 1, "outer_planes_before_relaxing": "Pd, Pd₂B at 0.5 Å, PdB at 0.9 Å, Pd₂ at 1.5 Å", "on_the_relaxed_bare_face": "each element's outermost atom lies at a depth of 0.0 Å for Pd and 0.6 Å for B", "note": "The lattice lengths are the unstrained crystal's, and the bare levels the strained film's.", "bare_work_function_eV": 4.87}, "fit": "2 cells of Pd₅B₂(11-1) on 9 of ZrN(100), with [011] along [01-3], in 94.4 Å² and 220 atoms; the film is strained by +0.4% and −2.1% in the plane and +1.1% along its normal", "values": {"work_of_separation_J_per_m2": 2.52, "shortest_distance_across_A": 2.17, "contact_potential_eV": 2.71}, "standard_errors": {}, "definitions": {"work_of_separation_J_per_m2": "The energy to part the interface into two relaxed slabs, with the film still strained.", "shortest_distance_across_A": "The shortest distance between an atom of the substrate and one of the film.", "contact_potential_eV": "The film's work function less the substrate's, on the bare faces that join."}, "search": ["the learned potential PET-MAD, with D3's dispersion, relaxed 32 placings, and has a work of separation of 2.37 J/m² for this one", "ZrN ends, before relaxing and in one cell of its face, in ZrN, ZrN at 2.3 Å", "Pd₅B₂ ends, before relaxing and in one cell of its face, in Pd, Pd₂B at 0.5 Å, PdB at 0.9 Å, Pd₂ at 1.5 Å"], "other_endings": [], "bonding": "shortest distance across 2.17 Å (Pd–N, the film's atom first); contacts within 1.17 times their covalent radii and 0.7 Å of both atoms' shortest: Pd–N 4.2 per nm² at 2.17–2.24 Å, Pd–Zr 14.8 per nm² at 2.65–3.39 Å, B–Zr 3.2 per nm² at 2.66–3.00 Å", "structure": {"cell_A": [[3.239, 6.477, 0.0], [-12.955, 3.239, 0.0], [0.0, 0.0, 40.32]], "symbols": "Zr N Zr N Zr N Zr N Zr N Zr N Zr N Zr N Zr N Zr N Zr N Zr N Zr N Zr N Zr N Zr N Zr N Zr N Zr N Zr N Zr N Zr N Zr N Zr N Zr N Zr N Zr N Zr N Zr N Zr N Zr N Zr N Zr N Zr N Zr N Zr N Zr N Zr N Zr N Zr N Zr N Zr N Zr N Zr N Zr N Zr N Zr N Zr N Zr N Zr N Zr N Zr N Zr N Zr N Pd Pd Pd B Pd B Pd Pd B Pd B Pd Pd Pd Pd Pd Pd B Pd B Pd Pd B Pd B Pd Pd Pd Pd Pd Pd B Pd B Pd Pd B Pd B Pd Pd Pd Pd Pd Pd B Pd B Pd Pd B Pd B Pd Pd Pd Pd Pd Pd B Pd B Pd Pd B Pd B Pd Pd Pd Pd Pd Pd B Pd B Pd Pd B Pd B Pd Pd Pd Pd Pd Pd B Pd B Pd Pd B Pd B Pd Pd Pd Pd Pd Pd B Pd B Pd Pd B Pd B Pd Pd Pd", "substrate_atoms": 108, "positions_from_the_learned_potential_A": [[-8.1, 4.86, 6.78], [-9.71, 6.48, 6.57], [-9.72, 3.24, 8.96], [-8.09, 4.86, 8.93], [-8.1, 4.86, 11.24], [-6.48, 3.24, 11.24], [-9.72, 3.24, 13.53], [-8.1, 4.86, 13.53], [-8.08, 4.85, 15.81], [-9.72, 3.25, 15.89], [-9.74, 3.19, 18.17], [-8.06, 4.85, 18.06], [-8.1, 8.1, 6.78], [-12.95, 3.24, 6.57], [-9.72, 6.48, 8.96], [-8.09, 8.1, 8.93], [-8.1, 8.1, 11.24], [-6.48, 6.48, 11.24], [-9.72, 6.48, 13.53], [-8.1, 8.1, 13.53], [-8.1, 8.08, 15.79], [-9.71, 6.46, 15.9], [-9.67, 6.41, 18.21], [-8.08, 8.08, 18.01], [-4.86, 4.86, 6.78], [-6.47, 6.48, 6.57], [-6.48, 3.24, 8.96], [-4.86, 4.86, 8.93], [-4.86, 4.86, 11.24], [-3.24, 3.24, 11.24], [-6.48, 3.24, 13.53], [-4.86, 4.86, 13.53], [-4.85, 4.85, 15.81], [-6.46, 3.26, 15.92], [-6.5, 3.26, 18.35], [-4.84, 4.84, 18.01], [-4.86, 8.1, 6.78], [-9.71, 3.24, 6.57], [-6.48, 6.48, 8.96], [-4.86, 8.1, 8.93], [-4.86, 8.1, 11.24], [-3.24, 6.48, 11.24], [-6.48, 6.48, 13.53], [-4.86, 8.1, 13.53], [-4.84, 8.12, 15.79], [-6.46, 6.48, 15.88], [-6.43, 6.55, 18.15], [-4.86, 8.16, 18.0], [-1.62, 4.86, 6.78], [-3.23, 6.48, 6.57], [-3.24, 3.24, 8.96], [-1.62, 4.86, 8.93], [-1.62, 4.86, 11.24], [-0.0, 3.24, 11.24], [-3.24, 3.24, 13.53], [-1.62, 4.86, 13.53], [-1.62, 4.85, 15.81], [-3.23, 3.24, 15.94], [-3.26, 3.24, 18.3], [-1.61, 4.83, 18.02], [-4.86, 1.62, 6.78], [-6.47, 3.24, 6.57], [-3.24, 6.48, 8.96], [-4.86, 1.62, 8.93], [-4.86, 1.62, 11.24], [-0.0, 6.48, 11.24], [-3.24, 6.48, 13.53], [-4.86, 1.62, 13.53], [-4.85, 1.65, 15.8], [-3.23, 6.49, 15.87], [-3.19, 6.58, 18.13], [-4.85, 1.67, 18.03], [-11.33, 4.86, 6.78], [0.0, 3.24, 6.57], [-9.72, 9.71, 8.96], [-11.33, 4.86, 8.93], [-11.34, 4.86, 11.24], [-9.72, 3.24, 11.24], [0.0, 0.0, 13.53], [-11.34, 4.86, 13.53], [-11.35, 4.86, 15.81], [3.23, 6.46, 15.88], [-9.78, 9.57, 18.14], [-11.34, 4.86, 18.02], [1.62, 4.86, 6.78], [0.0, 6.48, 6.57], [-0.0, 3.24, 8.96], [1.62, 4.86, 8.93], [1.62, 4.86, 11.24], [-9.72, 6.48, 11.24], [-0.0, 3.24, 13.53], [1.62, 4.86, 13.53], [1.6, 4.83, 15.79], [-0.01, 3.23, 15.93], [0.02, 3.25, 18.34], [1.58, 4.81, 17.99], [-1.62, 1.62, 6.78], [-3.23, 3.24, 6.57], [-0.0, 6.48, 8.96], [-1.62, 1.62, 8.93], [-1.62, 1.62, 11.24], [3.24, 6.48, 11.24], [-0.0, 6.48, 13.53], [-1.62, 1.62, 13.53], [-1.62, 1.63, 15.82], [-0.01, 6.48, 15.91], [-0.02, 6.46, 18.21], [-1.63, 1.63, 17.98], [0.67, 3.31, 33.75], [-4.6, 1.87, 33.49], [-2.04, 3.32, 33.23], [-0.14, 1.46, 33.08], [-2.12, 0.57, 33.12], [1.68, 4.98, 32.86], [-9.44, 9.22, 32.57], [-10.81, 4.64, 32.31], [-0.77, 7.24, 31.88], [-0.31, 5.11, 31.79], [-2.42, 4.33, 31.49], [-0.3, 2.34, 31.25], [-10.87, 7.16, 31.14], [-3.2, 2.42, 30.85], [1.5, 6.55, 30.27], [-11.88, 3.45, 29.96], [-1.34, 6.73, 29.74], [0.7, 4.66, 29.67], [-1.4, 3.96, 29.39], [-0.88, 1.74, 29.29], [0.99, 2.75, 28.8], [-9.99, 7.88, 28.65], [-3.3, 4.03, 28.16], [-2.75, 1.86, 28.1], [-1.6, 7.58, 27.8], [0.43, 5.55, 27.77], [-0.36, 0.69, 27.56], [-2.41, 5.69, 27.23], [-0.94, 3.34, 26.63], [-11.09, 6.72, 26.3], [-3.78, 3.48, 26.09], [-1.75, 1.45, 26.06], [-0.6, 7.17, 25.76], [-0.05, 5.0, 25.7], [1.82, 6.04, 25.25], [0.48, 1.49, 25.0], [-10.58, 5.68, 24.59], [-1.97, 5.04, 24.46], [-9.01, 9.29, 24.2], [-2.04, 2.32, 24.14], [0.53, 4.08, 23.92], [-9.63, 7.34, 23.64], [-0.21, 6.61, 23.02], [-0.67, 0.37, 22.63], [-11.09, 5.2, 22.6], [-1.3, 5.02, 22.26], [-3.15, 3.72, 22.08], [-2.45, 1.69, 22.06], [-0.56, 3.11, 21.71], [1.0, 5.22, 20.9], [-9.86, 9.27, 20.82], [-4.43, 1.59, 20.73], [1.4, 3.21, 21.0], [-1.73, 5.25, 20.22], [-1.72, 1.33, 20.13], [-11.87, 4.46, 20.13], [-4.19, 8.17, 33.75], [-9.46, 6.73, 33.49], [-6.9, 8.18, 33.23], [-5.0, 6.32, 33.08], [-6.98, 5.43, 33.12], [-6.42, 3.36, 32.86], [-4.59, 4.36, 32.57], [-2.71, 6.25, 32.31], [-8.87, 5.62, 31.88], [-8.41, 3.5, 31.79], [-10.52, 2.71, 31.49], [-5.15, 7.2, 31.25], [-6.01, 2.3, 31.14], [-8.06, 7.27, 30.85], [-6.6, 4.94, 30.27], [-3.79, 5.07, 29.96], [-9.44, 5.11, 29.74], [-7.39, 3.04, 29.67], [-6.26, 8.82, 29.39], [-5.74, 6.6, 29.29], [-3.87, 7.61, 28.8], [-5.13, 3.02, 28.65], [-8.16, 8.89, 28.16], [-7.61, 6.72, 28.1], [-9.7, 5.96, 27.8], [-7.67, 3.93, 27.77], [-5.22, 5.55, 27.56], [-10.5, 4.07, 27.23], [-5.8, 8.2, 26.63], [-6.23, 1.87, 26.3], [-8.64, 8.34, 26.09], [-6.61, 6.31, 26.06], [-8.7, 5.55, 25.76], [-8.14, 3.38, 25.7], [-6.33, 4.38, 25.23], [-4.35, 6.24, 25.0], [-2.52, 7.21, 24.57], [-10.09, 3.46, 24.51], [-4.14, 4.32, 24.16], [-6.84, 7.17, 24.1], [-7.69, 2.26, 23.91], [-4.96, 2.41, 23.59], [-8.26, 4.9, 23.09], [-5.53, 4.99, 22.66], [-3.03, 6.54, 22.45], [-9.11, 2.9, 22.53], [-7.99, 8.9, 22.15], [-7.7, 6.72, 22.15], [-5.73, 7.55, 21.43], [-6.89, 2.81, 21.23], [-5.01, 3.55, 21.14], [-9.6, 7.12, 20.87], [-3.65, 7.26, 20.66], [-9.36, 3.92, 20.74], [-7.39, 5.56, 20.44], [-4.59, 5.34, 20.11]], "relaxed_positions_A": [[-8.1, 4.86, 6.78], [-9.71, 6.48, 6.57], [-9.72, 3.24, 8.96], [-8.09, 4.86, 8.93], [-8.1, 4.86, 11.24], [-6.48, 3.24, 11.24], [-9.72, 3.24, 13.53], [-8.1, 4.86, 13.53], [-8.09, 4.86, 15.83], [-9.73, 3.25, 15.9], [-9.75, 3.2, 18.2], [-8.08, 4.85, 18.05], [-8.1, 8.1, 6.78], [-12.95, 3.24, 6.57], [-9.72, 6.48, 8.96], [-8.09, 8.1, 8.93], [-8.1, 8.1, 11.24], [-6.48, 6.48, 11.24], [-9.72, 6.48, 13.53], [-8.1, 8.1, 13.53], [-8.11, 8.08, 15.8], [-9.71, 6.46, 15.91], [-9.71, 6.43, 18.28], [-8.08, 8.08, 18.0], [-4.86, 4.86, 6.78], [-6.47, 6.48, 6.57], [-6.48, 3.24, 8.96], [-4.86, 4.86, 8.93], [-4.86, 4.86, 11.24], [-3.24, 3.24, 11.24], [-6.48, 3.24, 13.53], [-4.86, 4.86, 13.53], [-4.86, 4.86, 15.83], [-6.48, 3.26, 15.9], [-6.51, 3.26, 18.42], [-4.85, 4.85, 18.02], [-4.86, 8.1, 6.78], [-9.71, 3.24, 6.57], [-6.48, 6.48, 8.96], [-4.86, 8.1, 8.93], [-4.86, 8.1, 11.24], [-3.24, 6.48, 11.24], [-6.48, 6.48, 13.53], [-4.86, 8.1, 13.53], [-4.84, 8.13, 15.8], [-6.47, 6.48, 15.9], [-6.44, 6.54, 18.17], [-4.87, 8.16, 17.99], [-1.62, 4.86, 6.78], [-3.23, 6.48, 6.57], [-3.24, 3.24, 8.96], [-1.62, 4.86, 8.93], [-1.62, 4.86, 11.24], [0.0, 3.24, 11.24], [-3.24, 3.24, 13.53], [-1.62, 4.86, 13.53], [-1.62, 4.85, 15.81], [-3.24, 3.25, 15.94], [-3.27, 3.26, 18.26], [-1.63, 4.85, 18.01], [-4.86, 1.62, 6.78], [-6.47, 3.24, 6.57], [-3.24, 6.48, 8.96], [-4.86, 1.62, 8.93], [-4.86, 1.62, 11.24], [0.0, 6.48, 11.24], [-3.24, 6.48, 13.53], [-4.86, 1.62, 13.53], [-4.86, 1.66, 15.8], [-3.24, 6.49, 15.88], [-3.18, 6.58, 18.14], [-4.85, 1.68, 18.02], [-11.33, 4.86, 6.78], [0.0, 3.24, 6.57], [-9.72, 9.71, 8.96], [-11.33, 4.86, 8.93], [-11.34, 4.86, 11.24], [-9.72, 3.24, 11.24], [0.0, 0.0, 13.53], [-11.34, 4.86, 13.53], [-11.35, 4.86, 15.83], [3.23, 6.46, 15.89], [-9.8, 9.59, 18.16], [-11.36, 4.85, 18.02], [1.62, 4.86, 6.78], [0.0, 6.48, 6.57], [-0.0, 3.24, 8.96], [1.62, 4.86, 8.93], [1.62, 4.86, 11.24], [-9.72, 6.48, 11.24], [0.0, 3.24, 13.53], [1.62, 4.86, 13.53], [1.6, 4.82, 15.79], [-0.02, 3.23, 15.93], [0.01, 3.25, 18.33], [1.58, 4.8, 17.97], [-1.62, 1.62, 6.78], [-3.23, 3.24, 6.57], [-0.0, 6.48, 8.96], [-1.62, 1.62, 8.93], [-1.62, 1.62, 11.24], [3.24, 6.48, 11.24], [0.0, 6.48, 13.53], [-1.62, 1.62, 13.53], [-1.62, 1.63, 15.82], [-0.01, 6.48, 15.9], [-0.01, 6.46, 18.18], [-1.63, 1.62, 17.99], [0.69, 3.31, 33.76], [-4.59, 1.87, 33.5], [-2.03, 3.32, 33.24], [-0.12, 1.46, 33.09], [-2.1, 0.57, 33.13], [1.69, 4.98, 32.87], [-9.43, 9.22, 32.58], [-10.79, 4.63, 32.33], [-0.76, 7.23, 31.9], [-0.29, 5.11, 31.8], [-2.4, 4.32, 31.51], [-0.28, 2.34, 31.27], [-10.85, 7.16, 31.15], [-3.18, 2.41, 30.86], [1.52, 6.55, 30.29], [-11.87, 3.45, 29.97], [-1.33, 6.72, 29.76], [0.72, 4.66, 29.68], [-1.38, 3.96, 29.4], [-0.86, 1.74, 29.31], [1.0, 2.74, 28.81], [-9.98, 7.88, 28.66], [-3.29, 4.03, 28.17], [-2.73, 1.86, 28.11], [-1.58, 7.58, 27.81], [0.45, 5.55, 27.79], [-0.34, 0.69, 27.57], [-2.39, 5.68, 27.24], [-0.93, 3.34, 26.64], [-11.07, 6.72, 26.32], [-3.76, 3.48, 26.1], [-1.73, 1.44, 26.07], [-0.59, 7.17, 25.78], [-0.03, 4.99, 25.72], [1.83, 6.04, 25.23], [0.51, 1.48, 25.01], [-10.57, 5.68, 24.59], [-1.93, 5.04, 24.44], [-9.0, 9.28, 24.2], [-2.02, 2.32, 24.16], [0.54, 4.06, 23.93], [-9.6, 7.33, 23.68], [-0.19, 6.61, 22.91], [-0.6, 0.36, 22.59], [-11.03, 5.2, 22.6], [-1.31, 4.97, 22.27], [-3.1, 3.62, 21.98], [-2.26, 1.69, 22.15], [-0.46, 3.12, 21.68], [1.14, 5.23, 20.8], [-9.73, 9.17, 20.83], [-4.64, 1.52, 20.57], [1.49, 3.18, 20.94], [-1.61, 5.14, 20.19], [-1.84, 1.44, 20.14], [-11.88, 4.42, 20.15], [-4.17, 8.17, 33.76], [-9.44, 6.73, 33.5], [-6.88, 8.18, 33.24], [-4.98, 6.32, 33.09], [-6.96, 5.42, 33.13], [-6.4, 3.36, 32.87], [-4.57, 4.36, 32.58], [-2.69, 6.25, 32.33], [-8.85, 5.61, 31.9], [-8.39, 3.49, 31.8], [-10.5, 2.7, 31.51], [-5.14, 7.2, 31.27], [-5.99, 2.3, 31.15], [-8.04, 7.27, 30.86], [-6.58, 4.93, 30.29], [-3.77, 5.07, 29.97], [-9.42, 5.1, 29.76], [-7.38, 3.04, 29.68], [-6.24, 8.81, 29.4], [-5.72, 6.59, 29.31], [-3.85, 7.6, 28.81], [-5.12, 3.02, 28.66], [-8.15, 8.89, 28.17], [-7.59, 6.72, 28.11], [-9.68, 5.96, 27.81], [-7.65, 3.93, 27.79], [-5.2, 5.54, 27.57], [-10.49, 4.07, 27.24], [-5.78, 8.2, 26.64], [-6.21, 1.86, 26.32], [-8.62, 8.34, 26.1], [-6.59, 6.3, 26.07], [-8.68, 5.55, 25.78], [-8.13, 3.37, 25.72], [-6.31, 4.37, 25.24], [-4.32, 6.21, 25.02], [-2.52, 7.21, 24.54], [-10.07, 3.45, 24.53], [-4.09, 4.28, 24.16], [-6.8, 7.16, 24.13], [-7.67, 2.23, 23.94], [-4.92, 2.38, 23.58], [-8.22, 4.89, 23.09], [-5.46, 4.97, 22.68], [-3.01, 6.51, 22.44], [-9.05, 2.93, 22.53], [-7.93, 8.89, 22.17], [-7.64, 6.72, 22.2], [-5.66, 7.54, 21.51], [-6.9, 2.86, 21.28], [-5.01, 3.55, 21.12], [-9.51, 7.06, 20.91], [-3.6, 7.33, 20.66], [-9.34, 3.94, 20.72], [-7.3, 5.55, 20.47], [-4.52, 5.38, 20.14]], "largest_force_eV_per_A": 0.065}, "run_times": ["structure search with the learned potential PET-MAD and D3 (220 atoms): 504 s on 16 vCPUs (AMD EPYC).", "r²SCAN+rVV10 relaxation of a slab in our DFT code, 3 runs (108 to 220 atoms): 130 to 1,167 s each on 16 vCPUs (Intel Xeon).", "r²SCAN+rVV10 single point of a slab in our DFT code (220 atoms): 843 s on 60 vCPUs (Intel Xeon).", "r²SCAN+rVV10 single point of a slab in our DFT code, 2 runs (108 to 112 atoms): 303 to 310 s each on 16 vCPUs (Intel Xeon)."]}